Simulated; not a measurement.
{"material": "amorphous La₀.₅Ta₀.₅O₁.₂₂N₀.₅₂ on 4H-SiC", "family": "amorphous insulators on GaN and silicon carbide", "design": {"channel": "4H-SiC", "host": "Ta", "guest": "La", "share": 0.5, "nitrogen": 0.3}, "what": "one cell of amorphous La₀.₅Ta₀.₅O₁.₂₂N₀.₅₂", "formula": "La17Ta17N18O41", "method": "Quenched from the melt with the learned potential PET-MAD, which also gave the vibrations, and relaxed with its cell in r²SCAN (our DFT code). The gap with vibrations is from one snapshot, so its difference from the gap at rest is noisy. A gap is at Γ. It passes over one filled level for every 20 anions, and up to as many empty ones that are spread over fewer than ten atoms. The optical permittivity is from r²SCAN in VASP.", "check_against_measurements": {"summary": "Barriers for holes were compared with 18 photoemission values from three groups, mostly of simple oxides on GaN. A change of insulator within one group's values was 0.63 eV off, against 1.03 eV for predicting no change, but among the metal oxides alone it was hardly better than predicting no change. Barriers for electrons failed the same check (1.6 eV off, no better than no change), and oxynitrides, the interface's own dipole and the other properties are unchecked.", "properties": {"barrier for holes": {"bar": "missed, with an error in a change of 0.63 eV, where 0.5 was allowed and predicting no change gives 1.03", "least_change_taken_as_resolved": "0.65 eV"}}, "failed": {"barrier for electrons": "an error in a change of 1.63 eV, against a bar of 0.50 and 1.60 for predicting no change"}}, "known_limit": "Against 12 measured cases on GaN and SiC, ten of this method's conduction edges were within about 0.8 eV, as often high as low. MgO's was about 3 eV too low, and that of an oxide of Al and Ti 1.5 eV too high. So a change in the barrier for electrons between insulators was no better than predicting none.", "caveats": ["By our own rule, a cell is partly crystallised if its cations' strongest Bragg peak is over half a perfect crystal's. Glassy ones have 0.15 to 0.4 of it, and some lie between.", "The hybrid's gaps of these glasses can miss those of real films by about 2 eV either way. Silica's is 9.9 eV against a measured 8.9 (Afanas'ev and Stesmans, 2000), and MgO's barriers on GaN are 2.3 eV for holes and 0.1 for electrons, against a measured 1.2 and 2.8 (Supardan and colleagues, 2019)."], "quench_ps": 13.8, "partly_crystallised": false, "density_g_cm3": 7.147, "optical_permittivity_zz": 4.703, "gap_ev": {"r2scan": 3.365, "hse06": 4.194, "dielectric_dependent_pbe0": 4.649, "dielectric_dependent_pbe0_with_vibrations": 4.288}, "cations": {"La": {"anions_around": 6.706, "median_bond_angstrom": 2.488}, "Ta": {"anions_around": 5.294, "median_bond_angstrom": 1.975}}, "largest_force_left_ev_angstrom": 0.047, "structure_from_learned_potential": {"lattice_angstrom": [[11.376, 0.0, 0.0], [0.0, 11.376, 0.0], [0.0, 0.0, 11.376]], "sites_fractional": [["O", 0.2592, 0.8127, 0.7096], ["La", 0.4804, 0.7583, 0.6437], ["Ta", 0.1204, 0.326, 0.7843], ["O", 0.5987, 0.4606, 0.7408], ["O", 0.6274, 0.0864, 0.5019], ["O", 0.7854, 0.5544, 0.4776], ["N", 0.594, 0.1901, 0.7631], ["O", 0.3227, 0.1091, 0.9788], ["La", 0.024, 0.128, 0.577], ["Ta", 0.4227, 0.2138, 0.0596], ["Ta", 0.6589, 0.5116, 0.5855], ["Ta", 0.5299, 0.1072, 0.6383], ["O", 0.5554, 0.7815, 0.8561], ["N", 0.4281, 0.9931, 0.7232], ["O", 0.8881, 0.5472, 0.2221], ["Ta", 0.0531, 0.5488, 0.2899], ["Ta", 0.2891, 0.9261, 0.9962], ["La", 0.9685, 0.519, 0.575], ["N", 0.4097, 0.2038, 0.557], ["O", 0.1326, 0.6255, 0.6557], ["O", 0.3701, 0.2177, 0.2128], ["O", 0.0985, 0.4457, 0.1483], ["O", 0.6485, 0.3655, 0.4944], ["La", 0.2503, 0.0521, 0.2864], ["O", 0.1661, 0.2168, 0.4179], ["Ta", 0.849, 0.9303, 0.7101], ["Ta", 0.0094, 0.2465, 0.2985], ["La", 0.1643, 0.7854, 0.5088], ["O", 0.6305, 0.5378, 0.2243], ["N", 0.9101, 0.0742, 0.7608], ["O", 0.3791, 0.3872, 0.3916], ["N", 0.322, 0.758, 0.9488], ["La", 0.7746, 0.414, 0.3332], ["La", 0.7897, 0.9781, 0.4008], ["O", 0.6708, 0.6795, 0.6473], ["La", 0.5361, 0.2158, 0.3639], ["N", 0.1891, 0.9313, 0.1209], ["N", 0.7253, 0.3736, 0.999], ["La", 0.6046, 0.9927, 0.8919], ["O", 0.6387, 0.8539, 0.3014], ["O", 0.0127, 0.3286, 0.6539], ["O", 0.1207, 0.8988, 0.3421], ["O", 0.5945, 0.6012, 0.0008], ["Ta", 0.2594, 0.0162, 0.7257], ["Ta", 0.227, 0.6674, 0.7835], ["O", 0.4619, 0.0206, 0.2916], ["O", 0.8, 0.1256, 0.9788], ["N", 0.9203, 0.1545, 0.398], ["O", 0.5139, 0.5689, 0.5302], ["O", 0.3582, 0.7508, 0.4734], ["Ta", 0.5799, 0.9641, 0.1907], ["O", 0.6528, 0.8471, 0.068], ["Ta", 0.9729, 0.7491, 0.9518], ["La", 0.7822, 0.2861, 0.7937], ["N", 0.0044, 0.2953, 0.8987], ["O", 0.0929, 0.1502, 0.1886], ["O", 0.2522, 0.3963, 0.6245], ["N", 0.1022, 0.6559, 0.9054], ["O", 0.9723, 0.8963, 0.0385], ["O", 0.922, 0.9267, 0.5609], ["O", 0.2236, 0.5789, 0.2913], ["La", 0.4164, 0.3956, 0.7748], ["Ta", 0.7256, 0.1979, 0.1075], ["O", 0.8766, 0.2791, 0.182], ["N", 0.703, 0.0841, 0.2355], ["La", 0.0179, 0.0933, 0.9564], ["La", 0.7169, 0.6356, 0.8335], ["La", 0.2375, 0.5839, 0.0749], ["N", 0.89, 0.7989, 0.8127], ["La", 0.9379, 0.4445, 0.0357], ["O", 0.6207, 0.3168, 0.2011], ["N", 0.005, 0.4071, 0.3777], ["O", 0.3776, 0.602, 0.7557], ["Ta", 0.2898, 0.305, 0.4971], ["O", 0.4233, 0.6595, 0.144], ["O", 0.8875, 0.8568, 0.2637], ["Ta", 0.5962, 0.4472, 0.0751], ["N", 0.568, 0.1292, 0.0547], ["O", 0.2179, 0.447, 0.8529], ["N", 0.4508, 0.3755, 0.0072], ["O", 0.1766, 0.9611, 0.8641], ["N", 0.1982, 0.1767, 0.755], ["La", 0.7552, 0.7104, 0.1905], ["N", 0.0619, 0.6962, 0.1531], ["N", 0.4486, 0.9154, 0.0647], ["La", 0.4198, 0.5992, 0.3494], ["O", 0.1911, 0.996, 0.5775], ["O", 0.0282, 0.6507, 0.4216], ["Ta", 0.4822, 0.7517, 0.0122], ["O", 0.8545, 0.6429, 0.9992], ["O", 0.6839, 0.9505, 0.6996], ["Ta", 0.0435, 0.8508, 0.1984], ["O", 0.8122, 0.4789, 0.7054]]}, "structure_after_r2scan": {"lattice_angstrom": [[11.471, 0.049, -0.081], [0.049, 11.03, -0.141], [-0.081, -0.141, 11.656]], "sites_fractional": [["O", 0.2576, 0.8064, 0.7121], ["La", 0.4772, 0.7571, 0.6502], ["Ta", 0.1223, 0.3262, 0.7835], ["O", 0.6016, 0.4636, 0.736], ["O", 0.6289, 0.0828, 0.503], ["O", 0.7863, 0.5611, 0.48], ["N", 0.585, 0.1976, 0.7578], ["O", 0.3206, 0.1102, 0.9886], ["La", 0.0231, 0.1228, 0.5762], ["Ta", 0.4212, 0.2185, 0.0687], ["Ta", 0.6638, 0.5157, 0.5837], ["Ta", 0.5328, 0.097, 0.6383], ["O", 0.5554, 0.7783, 0.8579], ["N", 0.4221, 0.9915, 0.7243], ["O", 0.8903, 0.5516, 0.223], ["Ta", 0.0545, 0.552, 0.2902], ["Ta", 0.2887, 0.927, 0.0001], ["La", 0.9689, 0.5174, 0.5696], ["N", 0.4112, 0.1895, 0.5482], ["O", 0.1324, 0.6177, 0.6539], ["O", 0.3718, 0.2272, 0.2178], ["O", 0.0998, 0.442, 0.152], ["O", 0.6548, 0.366, 0.4899], ["La", 0.2576, 0.0511, 0.2926], ["O", 0.1666, 0.2129, 0.4248], ["Ta", 0.8327, 0.9312, 0.7039], ["Ta", 0.0068, 0.2411, 0.3032], ["La", 0.171, 0.7787, 0.504], ["O", 0.6341, 0.5503, 0.2258], ["N", 0.8901, 0.0836, 0.7486], ["O", 0.3789, 0.3928, 0.4066], ["N", 0.3214, 0.7475, 0.9413], ["La", 0.7741, 0.4227, 0.3301], ["La", 0.7885, 0.9758, 0.3961], ["O", 0.6749, 0.6864, 0.6528], ["La", 0.539, 0.218, 0.3705], ["N", 0.2035, 0.9193, 0.1288], ["N", 0.7216, 0.3744, 0.0065], ["La", 0.6058, 0.9898, 0.8972], ["O", 0.6412, 0.8503, 0.2894], ["O", 0.0203, 0.3279, 0.6529], ["O", 0.1238, 0.8976, 0.3427], ["O", 0.606, 0.6083, 0.0048], ["Ta", 0.2554, 0.9986, 0.7292], ["Ta", 0.2254, 0.6523, 0.7842], ["O", 0.4645, 0.0211, 0.2854], ["O", 0.7926, 0.1246, 0.9791], ["N", 0.9183, 0.1533, 0.4021], ["O", 0.5225, 0.5769, 0.5241], ["O", 0.364, 0.7573, 0.473], ["Ta", 0.585, 0.9687, 0.1852], ["O", 0.672, 0.8707, 0.0622], ["Ta", 0.9733, 0.7554, 0.9503], ["La", 0.7746, 0.2895, 0.7913], ["N", 0.0015, 0.3027, 0.8913], ["O", 0.0936, 0.1392, 0.2027], ["O", 0.2588, 0.3807, 0.6388], ["N", 0.1002, 0.6606, 0.902], ["O", 0.9827, 0.9064, 0.0404], ["O", 0.9095, 0.9199, 0.5626], ["O", 0.2218, 0.5906, 0.2965], ["La", 0.4262, 0.3861, 0.7802], ["Ta", 0.7228, 0.2019, 0.1077], ["O", 0.8756, 0.2761, 0.1863], ["N", 0.7026, 0.0904, 0.2363], ["La", 0.0065, 0.0892, 0.9285], ["La", 0.7183, 0.6352, 0.8341], ["La", 0.2328, 0.5836, 0.0744], ["N", 0.8843, 0.8169, 0.82], ["La", 0.9377, 0.4401, 0.0415], ["O", 0.6164, 0.323, 0.2029], ["N", 0.008, 0.4094, 0.3762], ["O", 0.3793, 0.5947, 0.7502], ["Ta", 0.2928, 0.3004, 0.5027], ["O", 0.4221, 0.6445, 0.1345], ["O", 0.8915, 0.8654, 0.2565], ["Ta", 0.5935, 0.4537, 0.0813], ["N", 0.5657, 0.1296, 0.0583], ["O", 0.2217, 0.4553, 0.8526], ["N", 0.4496, 0.3804, 0.0105], ["O", 0.1763, 0.951, 0.8715], ["N", 0.1827, 0.1639, 0.7634], ["La", 0.7601, 0.7174, 0.175], ["N", 0.0572, 0.6968, 0.1503], ["N", 0.4541, 0.9078, 0.0575], ["La", 0.4228, 0.6053, 0.3473], ["O", 0.1841, 0.9866, 0.5832], ["O", 0.0248, 0.6543, 0.4218], ["Ta", 0.4753, 0.7421, 0.0044], ["O", 0.8595, 0.6414, 0.9915], ["O", 0.6663, 0.9521, 0.6949], ["Ta", 0.0478, 0.8577, 0.1969], ["O", 0.8132, 0.4782, 0.699]]}, "run_times": ["r²SCAN and HSE06 on the channel's crystal in our DFT code (8 atoms): 8 s on 16 vCPUs (Intel Xeon).", "melt, quench and vibrations of the glass with PET-MAD, 6 runs (93 atoms): 2,244 to 2,349 s each on 4 vCPUs (AMD EPYC).", "r²SCAN relaxation of the glass in our DFT code, 6 runs (93 atoms): 164 to 508 s each on 16 vCPUs (AMD EPYC, Intel Xeon).", "levels of the glass in our DFT code, once with HSE06 and twice with dielectric-dependent PBE0, 6 runs (93 atoms): 208 to 1,402 s each on 16 vCPUs (AMD EPYC, Intel Xeon).", "melt and quench of the insulator on the channel with PET-MAD, 10 runs (266 atoms): 954 to 1,816 s each on 16 vCPUs (AMD EPYC).", "r²SCAN relaxation of the stack in our DFT code, 10 runs (362 atoms): 222 to 765 s each on 16 vCPUs (Intel Xeon)."]}